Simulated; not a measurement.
{"material": "amorphous SiO₂/largely crystalline HfO₂ with an oxide layer of 75% W and 25% Yb", "family": "dipole layers between amorphous silica and largely crystalline hafnia", "design": {"dopant": "W", "codopant": "Yb", "share": 25}, "added_cations_1e14_per_cm2": {"W": 5.44, "Yb": 1.81}, "method": "Learned potentials made this structure. NEP89 quenched the two films, and PET-MAD relaxed them, and then, with every mass set to 25 u, melted the middle of the stack at 5000 K, held it at 3200 K for 4.5 ps, cooled it to 1400 K in 9 ps and then to 100 K, and relaxed it. r²SCAN in VASP at 420 eV (PAW, Γ point, dipole correction) then relaxed it for up to 12 steps, towards 0.12 eV/Å. Atoms tagged 0 stayed where the potentials put them, and those tagged 2 moved as one body. A threshold shift is the vacuum step of a blank, which is the same stack with a layer of HfO₂, less this stack's. The learned potential is poor for open 4f shells, so it melted Lu in place of Yb, and only the DFT relaxation tells the two apart. There Yb is trivalent, with its 4f electrons held in the core, so their levels are left out of the gap. Our DFT code has no PAW file of Eu, Gd or Yb with 4f in the core, so VASP calculated these cells. The undoped ones are our DFT code's.", "check_against_measurements": "This method missed its check: for six elements, differences between mean shifts were 0.32 V off, where 0.25 was allowed and predicting no change gives 0.44. That supports a large change's direction, and not its size. The other quantities are unchecked. No measured shift was compared for W. No measured shift was compared for Yb.", "limits": "There is no silicon channel, gate metal or fixed charge, and the layer was put at the interface by hand. The potentials have no explicit long-range electrostatics. PET-MAD's energies favour large dipoles more than r²SCAN's do, so it probably exaggerates differences between layers. The slab's free faces can set its gap. The melt's height is fixed by an assumed volume for each oxide, which the added thickness mostly repeats.", "note": "This is one small glass. Its step scatters from glass to glass by 0.6 to 1.2 V, depending on the layer, so only the mean of many is a prediction. A state's shares are of its weight inside VASP's PAW spheres, and another division would give other shares.", "zero_of_the_shifts": "The blank only adds HfO₂ to HfO₂, which should shift nothing, yet its vacuum step lies 0.26 ± 0.05 V from that of the stack with no layer, for an unknown cause. So the zero of these shifts is unsure by about that much, and those from the blank were mostly more negative than the measured ones. This layer's mean shift is negative from the blank and positive from the stack with no layer, so the calculation doesn't show which way it moves a threshold.", "threshold_shift_of_all_cells_V": {"mean": -0.183, "standard_error": 0.09, "cells": 126, "mean_from_the_stack_with_no_layer": 0.083}, "r2SCAN": {"vacuum_step_hafnia_less_silica_eV": 0.74, "slab_gap_eV": 3.019, "highest_filled_state_shares": {"O": 0.95, "Si": 0.0, "Hf": 0.05, "W": 0.0, "Yb": 0.0}, "lowest_empty_state_shares": {"O": 0.23, "Si": 0.02, "Hf": 0.01, "W": 0.66, "Yb": 0.08}, "threshold_shift_V": -2.091, "largest_force_left_eV_per_angstrom": 0.463, "dopants": {"W": {"effective_coordination_number": 4.16, "oxygen_bond_angstrom": 1.817, "share_of_its_oxygens_on_Si": 0.08, "share_of_its_oxygens_on_Hf": 0.4}, "Yb": {"effective_coordination_number": 5.21, "oxygen_bond_angstrom": 2.202, "share_of_its_oxygens_on_Si": 0.09, "share_of_its_oxygens_on_Hf": 0.18}}, "Si_O_Si_bridges": 47, "oxygens_on_one_Si": 2, "O_O_bonds": 0}, "structure_from_the_learned_potentials": {"cell_angstrom": [10.5, 10.5, 30.0], "elements": "O O O O Si O O Si O Si O Si O O O O O Si Si O O Si Si Si O Si O O O Si O O O Si Si O O O Si O Si O O Si O Si O O Si O O O O O Si O O O O O O Si O Si Si O O O Si O O Si O O Hf O O O O O Hf O Hf Hf O O O Hf Hf O Hf Hf O O Hf Hf O O O O O O O O O Hf O O Hf Hf O O O O O O O Hf O O O Hf Hf Hf O Hf Hf O O O Hf O O O Hf O O O Hf O Hf O Hf O O O W O Yb Yb O O O O O O W W O O O O W O W O W O O O O O O", "tags": "11101010110011101010101001111111010100000111000000000001100111001111000111221212221211212222211111112212122121221211212111211122221221122111212211111111111111111111111111111", "positions_angstrom": [[2.26, 5.86, 11.444], [7.842, 7.322, 10.074], [9.751, 2.692, 11.83], [5.884, 2.443, 5.434], [0.597, 1.877, 11.388], [0.564, 1.267, 5.349], [6.994, 2.309, 11.856], [8.22, 1.629, 8.234], [9.07, 5.814, 8.773], [3.502, 5.464, 10.451], [4.979, 0.571, 7.199], [3.121, 4.092, 7.617], [6.447, 10.172, 11.982], [0.35, 9.434, 9.731], [0.866, 8.15, 11.923], [8.508, 2.124, 5.194], [8.967, 9.325, 11.834], [9.2, 8.319, 5.811], [1.416, 8.457, 8.922], [8.0, 7.351, 5.205], [5.693, 0.934, 9.802], [5.835, 0.018, 8.452], [7.705, 9.552, 12.862], [1.862, 1.843, 8.711], [3.276, 1.653, 5.565], [4.288, 7.907, 8.968], [8.397, 2.057, 9.756], [3.11, 4.947, 8.983], [10.004, 6.0, 11.348], [0.933, 6.732, 11.117], [7.978, 4.52, 10.904], [1.074, 6.998, 9.529], [7.012, 6.582, 7.482], [8.739, 5.865, 10.339], [3.934, 6.487, 6.104], [2.969, 8.805, 9.326], [9.583, 1.3, 7.431], [5.411, 6.386, 5.41], [4.66, 1.943, 6.384], [0.157, 7.94, 5.162], [6.974, 6.236, 5.881], [0.57, 0.356, 11.939], [3.169, 1.969, 9.709], [8.334, 2.947, 11.086], [1.915, 0.639, 7.62], [9.534, 1.0, 5.827], [1.792, 3.168, 7.749], [2.84, 7.321, 5.245], [8.152, 7.243, 8.442], [7.395, 0.229, 8.046], [2.162, 9.77, 5.359], [4.149, 7.168, 7.545], [7.429, 4.682, 5.563], [3.195, 5.057, 6.329], [1.643, 8.293, 5.742], [4.566, 1.728, 12.0], [4.453, 6.771, 10.16], [9.048, 9.944, 5.56], [7.467, 2.858, 7.476], [6.179, 5.455, 14.028], [4.114, 4.111, 11.181], [5.943, 1.066, 11.378], [4.41, 3.12, 7.473], [1.981, 0.748, 5.974], [3.424, 2.611, 11.191], [0.632, 1.834, 9.759], [5.525, 8.971, 8.836], [1.967, 2.596, 11.916], [7.337, 3.072, 5.868], [9.196, 7.953, 7.414], [1.437, 8.235, 7.339], [0.027, 9.441, 11.368], [9.279, 5.161, 15.491], [7.914, 2.804, 14.7], [2.211, 0.614, 24.41], [0.459, 7.013, 24.834], [1.398, 4.372, 15.634], [2.215, 9.861, 22.826], [4.912, 0.657, 18.339], [5.712, 9.868, 22.822], [9.21, 0.615, 24.408], [5.712, 7.341, 23.023], [9.158, 9.939, 20.626], [5.711, 0.618, 24.407], [5.66, 6.136, 19.03], [9.262, 0.873, 19.1], [5.711, 2.091, 23.017], [7.558, 2.193, 19.264], [7.462, 8.455, 23.306], [7.462, 4.573, 24.779], [5.711, 5.868, 24.411], [0.463, 3.2, 23.308], [3.963, 4.572, 24.783], [0.47, 3.477, 21.194], [7.496, 7.133, 18.672], [0.401, 2.211, 19.501], [7.253, 0.764, 20.592], [2.132, 3.531, 19.281], [4.048, 5.903, 21.023], [5.812, 1.464, 14.857], [0.462, 4.57, 24.779], [9.212, 7.336, 23.013], [9.1, 8.27, 19.371], [7.465, 7.015, 24.833], [7.426, 8.834, 21.262], [7.462, 3.205, 23.305], [2.212, 7.334, 23.02], [9.256, 0.42, 16.12], [3.96, 8.453, 23.31], [9.164, 4.839, 20.773], [7.462, 9.823, 24.781], [0.46, 9.82, 24.777], [7.399, 3.515, 21.208], [2.212, 2.084, 23.018], [4.145, 8.63, 21.186], [2.403, 8.763, 19.375], [3.959, 7.013, 24.838], [5.741, 4.744, 20.625], [9.213, 2.087, 23.019], [3.956, 3.65, 14.387], [3.938, 3.431, 21.098], [2.21, 4.884, 20.709], [3.961, 3.204, 23.308], [4.063, 7.351, 19.572], [0.405, 0.746, 20.975], [2.186, 10.236, 20.702], [2.211, 5.864, 24.412], [5.711, 4.619, 22.824], [3.961, 1.764, 24.834], [3.963, 9.822, 24.783], [3.786, 2.275, 19.321], [7.46, 1.765, 24.832], [9.209, 9.864, 22.823], [5.725, 3.2, 19.232], [5.74, 9.953, 20.735], [9.212, 4.613, 22.822], [0.461, 1.762, 24.837], [7.601, 6.032, 20.453], [0.704, 7.615, 19.299], [0.476, 8.734, 21.083], [9.211, 5.866, 24.406], [3.632, 3.032, 17.213], [0.462, 8.45, 23.305], [2.214, 4.612, 22.827], [8.994, 5.755, 18.171], [0.311, 5.997, 20.553], [10.239, 5.12, 16.906], [8.039, 0.099, 14.003], [5.935, 3.282, 13.747], [2.583, 7.816, 16.069], [0.526, 9.299, 17.842], [5.946, 8.796, 18.986], [6.595, 6.876, 16.43], [4.041, 0.724, 20.762], [7.314, 1.831, 17.216], [8.683, 8.183, 16.755], [7.496, 1.289, 15.501], [4.896, 9.712, 17.264], [9.11, 3.389, 19.437], [0.846, 6.665, 17.146], [7.214, 8.147, 13.58], [6.339, 9.809, 16.239], [9.993, 9.289, 16.41], [0.647, 8.703, 15.166], [3.129, 4.14, 15.913], [4.514, 7.685, 14.675], [6.163, 7.084, 14.747], [2.367, 6.306, 19.224], [2.092, 1.059, 19.107], [4.125, 7.991, 17.542], [3.594, 5.805, 16.248], [0.019, 3.475, 17.536], [3.504, 9.934, 16.18]]}, "structure_after_r2SCAN": {"cell_angstrom": [10.5, 10.5, 30.0], "elements": "O O O O Si O O Si O Si O Si O O O O O Si Si O O Si Si Si O Si O O O Si O O O Si Si O O O Si O Si O O Si O Si O O Si O O O O O Si O O O O O O Si O Si Si O O O Si O O Si O O Hf O O O O O Hf O Hf Hf O O O Hf Hf O Hf Hf O O Hf Hf O O O O O O O O O Hf O O Hf Hf O O O O O O O Hf O O O Hf Hf Hf O Hf Hf O O O Hf O O O Hf O O O Hf O Hf O Hf O O O W O Yb Yb O O O O O O W W O O O O W O W O W O O O O O O", "tags": "11101010110011101010101001111111010100000111000000000001100111001111000111221212221211212222211111112212122121221211212111211122221221122111212211111111111111111111111111111", "positions_angstrom": [[2.302, 5.905, 11.419], [7.856, 7.358, 10.069], [9.774, 2.731, 11.782], [5.884, 2.443, 5.434], [0.64, 1.952, 11.377], [0.564, 1.267, 5.349], [6.945, 2.419, 11.73], [8.22, 1.629, 8.234], [9.069, 5.818, 8.788], [3.531, 5.472, 10.43], [4.979, 0.571, 7.199], [3.121, 4.092, 7.617], [6.53, 10.275, 11.947], [0.474, 9.523, 9.67], [0.915, 8.225, 11.871], [8.508, 2.124, 5.194], [9.071, 9.561, 11.609], [9.2, 8.319, 5.811], [1.474, 8.472, 8.914], [8.0, 7.351, 5.205], [5.676, 0.94, 9.78], [5.835, 0.018, 8.452], [7.922, 9.879, 12.738], [1.862, 1.843, 8.711], [3.276, 1.653, 5.565], [4.339, 7.895, 8.967], [8.42, 2.107, 9.728], [3.097, 4.97, 8.964], [10.033, 6.053, 11.356], [0.965, 6.779, 11.122], [7.991, 4.577, 10.946], [1.077, 7.032, 9.524], [7.012, 6.582, 7.482], [8.762, 5.914, 10.365], [3.934, 6.487, 6.104], [3.027, 8.788, 9.323], [9.583, 1.3, 7.431], [5.411, 6.386, 5.41], [4.66, 1.943, 6.384], [0.157, 7.94, 5.162], [6.974, 6.236, 5.881], [0.734, 0.434, 11.909], [3.168, 1.98, 9.693], [8.351, 2.985, 11.065], [1.915, 0.639, 7.62], [9.534, 1.0, 5.827], [1.792, 3.168, 7.749], [2.84, 7.321, 5.245], [8.152, 7.243, 8.442], [7.395, 0.229, 8.046], [2.162, 9.77, 5.359], [4.149, 7.168, 7.545], [7.429, 4.682, 5.563], [3.195, 5.057, 6.329], [1.643, 8.293, 5.742], [4.52, 1.703, 11.961], [4.52, 6.751, 10.137], [9.048, 9.944, 5.56], [7.467, 2.858, 7.476], [6.501, 5.854, 14.032], [4.184, 4.119, 11.102], [5.924, 1.132, 11.365], [4.41, 3.12, 7.473], [1.981, 0.748, 5.974], [3.445, 2.638, 11.172], [0.631, 1.877, 9.743], [5.57, 8.956, 8.802], [1.983, 2.735, 11.871], [7.337, 3.072, 5.868], [9.196, 7.953, 7.414], [1.437, 8.235, 7.339], [0.154, 9.555, 11.299], [9.558, 6.03, 15.105], [8.22, 3.36, 14.176], [2.57, 1.461, 23.982], [0.818, 7.86, 24.406], [1.731, 5.326, 15.172], [2.574, 10.708, 22.398], [5.204, 1.462, 17.873], [6.071, 10.715, 22.394], [9.569, 1.462, 23.98], [6.071, 8.188, 22.595], [9.512, 10.785, 20.204], [6.07, 1.465, 23.978], [5.998, 6.959, 18.739], [9.619, 1.732, 18.717], [6.07, 2.938, 22.588], [7.924, 3.05, 18.898], [7.821, 9.302, 22.878], [7.821, 5.42, 24.351], [6.07, 6.715, 23.983], [0.822, 4.048, 22.88], [4.322, 5.419, 24.355], [0.813, 4.326, 20.778], [7.829, 7.962, 18.473], [0.76, 3.036, 19.11], [7.591, 1.579, 20.157], [2.497, 4.353, 18.902], [4.359, 6.722, 20.636], [6.111, 2.09, 14.617], [0.82, 5.418, 24.351], [9.571, 8.183, 22.585], [9.447, 9.151, 18.916], [7.824, 7.862, 24.405], [7.779, 9.643, 20.814], [7.821, 4.052, 22.877], [2.57, 8.181, 22.592], [9.733, 1.26, 15.611], [4.319, 9.3, 22.882], [9.552, 5.655, 20.36], [7.821, 10.67, 24.353], [0.819, 10.667, 24.349], [7.76, 4.325, 20.766], [2.57, 2.931, 22.59], [4.495, 9.471, 20.779], [2.751, 9.586, 18.981], [4.318, 7.86, 24.41], [6.053, 5.536, 20.243], [9.572, 2.934, 22.59], [4.162, 4.248, 13.969], [4.312, 4.259, 20.686], [2.542, 5.726, 20.303], [4.32, 4.051, 22.88], [4.381, 8.166, 19.205], [0.766, 1.592, 20.564], [2.534, 11.069, 20.289], [2.57, 6.711, 23.983], [6.07, 5.466, 22.396], [4.32, 2.611, 24.406], [4.322, 10.669, 24.355], [4.132, 3.09, 18.918], [7.819, 2.612, 24.404], [9.568, 10.711, 22.395], [6.065, 4.014, 18.805], [6.085, 10.785, 20.352], [9.571, 5.46, 22.394], [0.82, 2.609, 24.409], [7.969, 6.846, 20.132], [1.055, 8.461, 18.878], [0.816, 9.59, 20.645], [9.57, 6.714, 23.977], [3.852, 3.739, 16.801], [0.821, 9.297, 22.877], [2.573, 5.46, 22.399], [9.393, 6.679, 17.833], [0.662, 6.846, 20.147], [10.575, 6.038, 16.504], [8.289, 0.594, 13.672], [6.167, 3.792, 13.458], [3.086, 8.549, 15.623], [0.866, 10.132, 17.457], [6.27, 9.615, 18.612], [7.041, 7.605, 16.365], [4.402, 1.551, 20.323], [7.745, 2.64, 16.833], [9.278, 8.964, 16.006], [7.872, 1.915, 15.182], [5.342, 10.477, 16.879], [9.486, 4.233, 18.998], [1.272, 7.536, 16.697], [7.677, 8.463, 13.507], [6.922, 10.592, 16.021], [10.55, 10.125, 15.873], [1.333, 9.581, 14.705], [3.424, 4.876, 15.498], [5.013, 8.338, 14.374], [6.56, 7.527, 14.669], [2.702, 7.137, 18.818], [2.439, 1.888, 18.709], [4.486, 8.765, 17.175], [4.135, 6.47, 15.827], [0.421, 4.4, 17.118], [4.048, 10.625, 15.653]]}, "run_times": ["melt and quench of 2 cells with the learned potential PET-MAD, 64 runs (173 atoms): 2,274 to 6,916 s each on 4 vCPUs (AMD EPYC, Intel Xeon).", "r²SCAN relaxation in VASP, 128 runs (173 atoms): 1,358 to 14,206 s each on 16 vCPUs (AMD EPYC, Intel Xeon).", "HSE06 single point in VASP, 4 runs (173 atoms): 2,264 to 3,886 s each on 16 vCPUs (AMD EPYC, Intel Xeon)."]}